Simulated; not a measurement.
{"formula": "Hf6WSb2", "space_group": "P-62m", "property": "electric field gradients and quadrupole couplings", "method": {"name": "r²SCAN", "program": "dft", "known_error": "In our tests on 74 crystals, 83 quadrupole couplings of various elements lay typically 10% from the measured ones, and within 25% four times in five, though small ones can be far off."}, "notes": ["The gradients are for atoms at rest. Vzz is the tensor's principal value of largest size. A coupling is the size of eQVzz/h, for the isotope's tabulated quadrupole moment Q (Stone, IAEA, INDC(NDS)-0833, 2021). A site's number counts its element's sites in the structure's order.", "Spin–orbit coupling is left out, which can move the gradients at and beside Hf, W and Sb. In our tests it moved some heavy elements' by next to nothing, and Bi's in Bi₂Se₃ by over half.", "We haven't compared a gradient at W with measurement, so the known error doesn't cover it."], "caution": "Some of these results are doubtful; see the notes after them.", "values": {"sites": {"Hf1": {"Vzz_1e21_V_per_m2": -15.4, "asymmetry": 0.87, "isotope": "177Hf", "quadrupole_coupling_size_MHz": 1251, "highest_NQR_line_MHz": 246}, "Hf2": {"Vzz_1e21_V_per_m2": -7.27, "asymmetry": 0.14, "isotope": "177Hf", "quadrupole_coupling_size_MHz": 593, "highest_NQR_line_MHz": 127}, "W": {"Vzz_1e21_V_per_m2": 17.1, "asymmetry": 0.0}, "Sb": {"Vzz_1e21_V_per_m2": -0.96, "asymmetry": 0.0, "Vzz_axis": "along c", "isotope": "121Sb", "quadrupole_coupling_size_MHz": 12.6, "highest_NQR_line_MHz": 3.79}}}, "structure": {"cell": {"a": 7.779, "c": 3.684}, "sites": [["Hf", "3f", 0.3945, 0, 0], ["Hf", "3g", 0.7488, 0, 0.5], ["W", "1a", 0, 0, 0], ["Sb", "2d", "1/3", "2/3", 0.5]], "relaxed_in": "r²SCAN", "starting_structure": "a calculated one from the Open Quantum Materials Database"}, "ground_state": {"method": "r²SCAN", "program": "dft", "energy_above_hull_meV_per_atom": 83, "magnetic_order": "none"}, "notes_on_the_results": {"notes": ["By Löwdin's projections, Sb's p orbital along the axis of Vzz holds 1.23 electrons, and the two across it 1.25 each on average. These counts move charge from anions to cations, so they compare only between sites with like neighbours, and to about 0.03 electron. In our tests an imbalance of under 0.2 electron followed the gradient poorly.", "At Hf1, Hf2 and W, a coarser mesh of k-points may change the gradient by up to a quarter, or by 0.04 × 10²¹ V/m² where it is small.", "Where the asymmetry is near 1, Vzz's sign and axis say little."]}, "run_times": {"this_property": ["r²SCAN single point with electric field gradients (9 atoms, 2,662 k-points): 66 s on 16 vCPUs (Intel Xeon).", "r²SCAN single point with electric field gradients (9 atoms, 1,088 k-points): 2.3 min on 4 vCPUs (Intel Xeon).", "r²SCAN single point (9 atoms, 686 k-points): 1.8 min on 4 vCPUs (Intel Xeon).", "Together these used 34 vCPU-minutes."]}}